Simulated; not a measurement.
{"formula": "Sn2O(SO4)", "space_group": "P-42_1c", "property": "point defect", "of": {"defect": "C on O's site", "site": ["O", "8e", 0.1653, 0.1871, 0.65]}, "method": {"name": "DD-RSH-CAM supercell at one k-point, with the atoms held where r²SCAN left them after a search in PBEsol, and corrected for its size", "program": "VASP 6.6.1, with our DFT code for the band gap and the permittivities, and pydefect 0.10.1 for the correction", "known_error": "Four deep acceptors' levels were 0.4 to 1.2 eV deeper than measured."}, "notes": ["In our tests on nine oxides of Zn, Cd or main-group metals, DD-RSH-CAM's gap was always wider than the measured one, by 0.7 eV on average. So this gap may be too wide, and levels may lie nearer one edge or both than is given.", "The remaining notes are on the crystal's structure and ground state.", "The gap in r²SCAN is typically 20 to 30% too narrow, by our tests."], "caution": "Some of these results are doubtful; see the notes after them.", "structure": {"cell": {"a": 10.979, "c": 8.974}, "sites": [["Sn", "8e", 0.005, 0.1618, 0.1337], ["Sn", "8e", 0.0154, 0.2896, 0.757], ["S", "8e", 0.2072, 0.7925, 0.5078], ["O", "8e", 0.0169, 0.1266, 0.8881], ["O", "8e", 0.102, 0.8322, 0.5989], ["O", "8e", 0.1521, 0.321, 0.438], ["O", "8e", 0.1583, 0.7151, 0.0055], ["O", "8e", 0.1653, 0.1871, 0.65]], "relaxed_in": "r²SCAN", "starting_structure": "a calculated one from the Materials Project"}, "values": {"host_band_gap_eV": 5.82, "stable_charges": null, "transition_levels": [{"charges": "+4/+1", "above_valence_band_eV": null, "below_conduction_band_eV": null}, {"charges": "+1/-1", "above_valence_band_eV": null, "below_conduction_band_eV": null}, {"charges": "-1/-2", "above_valence_band_eV": 2.99, "below_conduction_band_eV": 2.83}]}, "ground_state": {"method": "r²SCAN", "program": "our DFT code", "energy_above_hull_meV_per_atom": 164, "magnetic_order": "none"}, "notes_on_the_results": {"notes": ["Charges from +4 to −2 were calculated, in a supercell of 128 atoms whose images lie 14.2 Å apart. There, at one mean-value k-point, away from Γ, VASP relaxed 24 defect structures with PBEsol, and then, with r²SCAN, the best at each charge that the defect held. A relaxation stops, often at its first step in the second functional, once it is predicted to gain under 4 meV more in the first or 8 meV in the second, and that gain is counted. One that runs out of steps may have up to 50 meV left. The size correction (after Kumagai and Oba) uses a static permittivity of 15.7 to 17.3 by axis. Of three sites it is on the one that is lowest at a charge of −2, by 0.18 and 0.30 eV in PBEsol. Its other charges were started only there, and on another site its levels may differ. Of the five sites that O has, only three were calculated.", "VASP then ran DD-RSH-CAM on eight of the defect's structures and on the perfect cell, with the atoms held. Those are the states that were stable in r²SCAN or might become so, and the hybrid hasn't tested any other charge. The valence-band top is the perfect cell's highest level, moved by r²SCAN's step from its k-point to the true top, and the gap of 5.8 eV is DD-RSH-CAM's by our DFT code. These values leave out spin–orbit coupling, which narrows the ground state's gap by 0.02 eV. DD-RSH-CAM's share of exact exchange falls from 100% at short range to 28% at long range, which is the inverse of the crystal's electronic permittivity, and is half way between at 0.4 Å.", "The study in r²SCAN has these doubts. The closed shell at a charge of +2 came out unstable beside a stable open one, from whose structure it wasn't started. So a lower form or spin of it may have been missed, and its energy and levels aren't settled. By this method a hole also traps itself in the perfect crystal, by 1.01 eV, so no more than the rest of its depth binds it to the defect. The hybrid ran only on its structures, so a level beside a charge of +2 isn't settled here either.", "At a charge of 0 it was run only without spin, between two states that have spin. So a lower state there may have been missed, and the level that skips it isn't settled.", "As the Fermi level rises through the gap, the defect's charge seems to go from +4 to +1, then −1, then −2. (+4/+1) isn't settled, and came out 1.38 eV above the valence-band top and 4.43 eV below the conduction-band bottom. It takes more than one electron at once (negative U), and there the charge +3 lies 0.83 eV higher and +2 lies 0.59 eV higher. (+1/−1) isn't settled, and came out 2.27 eV above the valence-band top and 3.55 eV below the conduction-band bottom. It takes more than one electron at once, but there the charge 0 lies 0.07 eV higher, so near that a negative U isn't shown. (−1/−2) lies 2.99 eV above the valence-band top and 2.83 eV below the conduction-band bottom.", "Counting from the valence-band top, the study from r²SCAN's energies, in HSE06's gap of 4.6 eV, has (+4/+1) at 0.68 eV; (+1/−1) unsettled at 1.46 eV; (−1/−2) at 2.27 eV. That puts (+4/+1) 3.91 eV and (−1/−2) 2.33 eV below HSE06's conduction-band bottom. That study's energy at a charge of −1 isn't plain r²SCAN's, whose self-interaction tends to spread a carrier. The trapped hole's energy is taken from its orbital, as calculated in the same structure without that carrier. Not all of that study's levels are settled.", "At a charge of −2, it has 1 S at 1.60 Å and 2 Sn at 2.16 Å, where O had 1 S at 1.51 Å and 1 Sn at 2.21 Å, and lies 0.4 Å off the site, and one Sn atom has moved 0.8 Å towards the defect's site. At a charge of −1, with one unpaired electron and 69% of the atoms' spin on one C, it has 1 S at 1.65 Å and 2 Sn at 2.21 to 2.25 Å, where O had 1 S at 1.51 Å and 1 Sn at 2.21 Å. At a charge of +1, with one unpaired electron and 71% of the atoms' spin on one C, it has 1 S at 1.72 Å and 2 Sn at 2.17 to 2.28 Å, where O had 1 S at 1.51 Å and 1 Sn at 2.21 Å, and lies 0.5 Å off the site. At a charge of +4, it has 1 O at 1.62 Å and 1 S at 1.70 Å, where O had 1 S at 1.51 Å, and lies 1.7 Å off the site, and 5 O atoms have moved 1.4 to 1.7 Å off their sites.", "At a charge of −1, DD-RSH-CAM leaves a force of 2.6 eV/Å, net of any in the perfect cell, on an atom, so that state might gain up to some tenths of an eV by relaxing. With self-interaction taken out, the study in r²SCAN traps a hole 2.27 eV from the valence-band top, at a charge of −1. Methods can differ by half an eV or more on such a carrier, even on one structure.", "At a charge of +4 at least one starting structure didn't settle, or rearranged the whole cell, and is left out.", "No charge more positive than +4 was calculated, though it may reach one, so a level may be missing. Only the nearest neighbours are listed, so longer bonds may be left out.", "The remaining notes are on the crystal's structure and ground state.", "Learned potentials relaxed some other structures of this formula and put them higher, and DFT didn't calculate them, so one may still be lower."]}, "run_times": {"this_property": ["Our DFT code, r²SCAN DFPT permittivity and Born charges with their ground state (64 atoms, 3×3×3 k-mesh, further k-points of its own for the field's response): 64 s on 16 vCPUs (Intel Xeon).", "Our DFT code, RPA@r²SCAN dielectric matrix at one q-point with its ground state (64 atoms, 1 k-point, 4,513 empty bands, 100 eV screening cutoff): 10 min on 16 vCPUs (Intel Xeon).", "Our DFT code, DD-RSH-CAM single point (64 atoms, 4 k-points): 4.6 min on 32 vCPUs (Intel Xeon).", "Our DFT code, r²SCAN single point, 2 runs (64 atoms): 30 s (3×3×3 k-mesh) and 2.2 min (54 k-points) on 4 vCPUs (Intel Xeon).", "Our DFT code, HSE06 single point (64 atoms, 4 k-points): 5.3 min on 32 vCPUs (Intel Xeon).", "Our DFT code, r²SCAN single point with band energies (64 atoms, 16 k-points, bands at 4 k-points): 25 s on 16 vCPUs (Intel Xeon).", "Our DFT code, r²SCAN DFPT Γ-point phonons, permittivity and Born charges with their ground state (64 atoms, 3×3×3 k-mesh, further k-points of its own for the field's response): 9.2 min on 16 vCPUs (AMD EPYC).", "pydefect, finite-size charge corrections, 41 runs: 2 to 6 s each on 4 vCPUs, summing to 1.7 min.", "Its runs, timed or not, include those on the perfect crystal, and the semilocal search for the defect's structures."]}}